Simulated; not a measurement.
{"formula": "Sr2GeS4", "space_group": "Ama2", "property": "refractive index and optical absorption", "method": {"name": "r²SCAN+rVV10 by independent particles, moved to HSE06's gap, without excitons, local fields, phonons or spin–orbit coupling", "program": "dft", "known_error": "In our tests on 54 crystals with direct gaps over 1.2 eV, it missed the refractive index measured below the gap by 3% on average, while Abbe numbers were about a quarter too high, and absorption near the edge was often only half the measured."}, "notes": ["The onsets share the error of HSE06's gap. In our tests on 150 semiconductors to which it gave 1 to 4 eV, HSE06 missed the measured gap by 0.3 eV on average, and was up to about 1 eV too narrow in ionic ones.", "Coordinates of k are in the reciprocal axes of the conventional cell.", "The remaining notes are on the crystal's structure and ground state.", "The gap in r²SCAN+rVV10 is typically 20 to 30% too narrow, by our tests."], "values": {"refractive_index_at_long_wavelengths": 2.18, "electronic_permittivity": 4.75, "refractive_index_at_589_nm": 2.26, "refractive_index_at_589_nm_by_polarisation": {"along a": 2.26, "along b": 2.23, "along c": 2.29}, "birefringence_at_long_wavelengths": 0.05, "birefringence_at_589_nm": 0.056, "abbe_number": 20, "onset_of_direct_absorption_at_1_per_μm_eV": 4.33, "onset_above_band_gap_eV": 0.58, "onset_of_direct_absorption_at_10_per_μm_eV": 4.44, "direct_absorption_at_589_nm_per_μm": 0, "efficiency_of_an_ideal_solar_cell_0.5_μm_thick_by_direct_absorption_percent": 0.0}, "structure": {"cell": {"a": 9.811, "b": 10.161, "c": 7.133}, "sites": [["Sr", "4a", 0, 0, 0], ["Sr", "4b", 0.25, 0.188, 0.4507], ["Ge", "4b", 0.25, 0.2759, 0.9655], ["S", "4b", 0.25, 0.0816, 0.8195], ["S", "4b", 0.25, 0.4284, 0.7412], ["S", "8c", 0.0642, 0.2823, 0.1432]], "relaxed_in": "r²SCAN+rVV10", "starting_structure": "a calculated one from the Open Quantum Materials Database"}, "ground_state": {"method": "r²SCAN+rVV10", "program": "dft", "energy_above_hull_meV_per_atom": 0, "magnetic_order": "none"}, "notes_on_the_results": {"notes": ["Every transition is moved up by 0.73 eV, which makes the least direct gap 3.75 eV, as in HSE06. That is also its band gap.", "The transition across r²SCAN+rVV10's least direct gap, at the zone-boundary point k = (0, 1, 0), is forbidden or nearly so: its Kane energy 2|p|²/m is under 0.01 eV. The first transition at that point whose mean Kane energy is 1 eV or more lies 2.07 eV higher.", "Direct absorption that is under 1 per μm, but can still matter in a thick piece, begins at the least direct gap of 3.75 eV.", "The polarisations' onsets lie close together: their spread, from where one reaches 1 per μm to where all do, is 0.01 eV.", "Up to 11 eV, the mean ε₂, smoothed by 0.1 eV, has peaks of 5.2 at 4.8 eV and 9.9 at 7.0 eV."]}, "run_times": {"this_property": ["HSE06 single point with band energies (14 atoms, 18 k-points, bands at 6 k-points): 17 s on 16 vCPUs (AMD EPYC).", "r²SCAN+rVV10 single point with independent-particle optics (14 atoms, 48 k-points, 24-point k-mesh for the optics, 143 bands, k·p interpolation between the k-points): 79 s on 4 vCPUs (AMD EPYC).", "r²SCAN+rVV10 single point with independent-particle optics (14 atoms, 48 k-points, 1 k-point for the optics, 49 empty bands): 39 s on 4 vCPUs (AMD EPYC).", "Together these used 12 vCPU-minutes."]}}